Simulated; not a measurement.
{"formula": "BaWO4", "space_group": "I4_1/a", "property": "point defect", "of": {"defect": "F on O's site"}, "method": {"name": "r²SCAN supercell at one k-point, searched from several starting structures in PBEsol, relaxed in VASP, given its energies by single points in our DFT code, corrected for its size, and set against HSE06's band edges", "program": "VASP 6.6.1 for the supercells' structures, with our DFT code for their energies, our DFT code for the band edges and the permittivity, and pydefect 0.10.1 for the correction", "known_error": "Twenty donors' levels were 0.15 eV from measured ones on average, but the seven deeper than 0.1 eV were 0.4 off and the worst 1.4; formation energies were 0.5 eV off for Schottky and Frenkel pairs, nearly all in halides, and a like calculation of neutral oxygen vacancies was 0.8 eV off. All those tests but the oxygen vacancies' had VASP's energies for the supercells, and not our DFT code's. The cells weren't relaxed again in our DFT code, which would usually change the energies only slightly. A capture's relaxation and emission peak are more sensitive to that."}, "notes": ["Only the nearest neighbours are listed, so longer bonds may be left out. In such a compound of W, HSE06's gap may be too wide as well as too narrow, and the levels' depths err with it. The edges' error also passes into the formation energies of charged states, and of those with a shallow or localised carrier.", "The remaining notes are on the crystal's structure and ground state.", "In a wide-gap oxide of Ti, V, Nb, Ta, Mo or W, the gap in r²SCAN is typically 0 to 15% below the measured edge of absorption, by our tests."], "values": {"host_band_gap_eV": 6.32, "stable_charges": [1, 0, -1], "transition_levels": [{"charges": "+1/0", "above_valence_band_eV": 4.36, "below_conduction_band_eV": 1.96}, {"charges": "0/-1", "above_valence_band_eV": 5.06, "below_conduction_band_eV": 1.26}], "formation_energy_with_fermi_level_at_valence_band_top_eV": {"+1": -2.64, "0": 1.72, "-1": 6.77}, "formation_energy_with_fermi_level_in_mid_gap_eV": 0.52, "growth_for_these_energies": {"favours_the_defect": "most", "chemical_potentials_from_elements_at_0_K_eV": {"F": -3.96, "O": -3.15}, "in_equilibrium_with": ["elemental W", "solid BaW₃O₉ from Alexandria", "solid Ba₂WO₃F₄ from the Materials Project"]}, "unpaired_electrons": {"+1": 0, "0": 1, "-1": 0}, "capture_of_a_carrier": {"charge_before": 0, "captures": "hole", "zero_phonon_line_eV": 4.36, "relaxation_energy_eV": null, "mean_phonon_energy_meV": null, "huang_rhys_factor": null, "classical_barrier_to_nonradiative_capture_eV": null, "emission_peak_if_radiative_eV": null, "emission_width_at_300_K_eV": null}}, "structure": {"origin_choice": 2, "cell": {"a": 5.644, "c": 12.683}, "sites": [["Ba", "4a", 0, 0.25, 0.125], ["W", "4b", 0, 0.25, 0.625], ["O", "16f", 0.125, 0.0197, 0.7036]], "relaxed_in": "r²SCAN", "starting_structure": "a calculated one from the Materials Project"}, "ground_state": {"method": "r²SCAN", "program": "our DFT code", "energy_above_hull_meV_per_atom": 0, "magnetic_order": "none"}, "notes_on_the_results": {"notes": ["Charges from +1 to −1 were calculated, in a supercell of 60 atoms whose images lie 10.9 Å apart. There, at one mean-value k-point, away from Γ, VASP relaxed ten defect structures with PBEsol, and then, with r²SCAN, the best at each charge that the defect held. A relaxation stops, often at its first step in the second functional, once it is predicted to gain under 4 meV more in the first or 8 meV in the second, and that gain is counted. One that runs out of steps may have up to 50 meV left. The size correction (after Kumagai and Oba) uses a static permittivity of 7.6 to 9.2 by axis. Of two sites it is on the one that is lowest at a charge of +1, by 0.00 eV in PBEsol. Its other charges were started only there, and on another site its levels may differ.", "Aligned by the mean electrostatic potential, HSE06's valence-band top lies 0.71 eV below r²SCAN's, and its conduction-band bottom 0.42 eV above r²SCAN's, whose gap is 5.19 eV with the supercell's settings. These values leave out spin–orbit coupling, which narrows the ground state's gap by 0.05 eV. Unless it is said below, a deep level stays put while those edges move, so its depth changes by that edge's shift.", "The formation energies and levels are from single points in our DFT code with r²SCAN, at the same k-point, on the structures that VASP relaxed: the perfect cell's and the defect's at charges of +1, 0 and −1. The elements' energies are our DFT code's too, as the chemical potentials are. The structures, the spins, the orbitals that decide which states count and the relaxation that follows a capture are VASP's. So are r²SCAN's own gap and band edges above, and the energy by which the perfect crystal traps a carrier, which therefore compares only roughly with the energies here.", "At a charge of +1, it has 1 W at 1.93 Å and 2 Ba at 2.74 to 2.79 Å, where O had 1 W at 1.78 Å and 2 Ba at 2.75 to 2.79 Å. At a charge of 0, with one unpaired electron and 80% of the atoms' spin on one W, it has 1 W at 2.02 Å and 2 Ba at 2.66 to 2.76 Å, where O had 1 W at 1.78 Å and 2 Ba at 2.75 to 2.79 Å, and lies 0.5 Å off the site. At a charge of −1, it has 1 W at 2.12 Å and 3 Ba at 2.68 to 3.05 Å, where O had 1 W at 1.78 Å and 2 Ba at 2.75 to 2.79 Å, and lies 1.0 Å off the site, and 2 O atoms have moved 0.8 to 1.0 Å off their sites.", "At a charge of 0 the defect can capture a hole from the valence-band top, which frees 4.36 eV. The energy that the atoms then give to phonons is too sensitive to the small forces that were left on the initial structure, so it isn't given, and nor is what follows from it. Any error in HSE06's gap passes into these energies. The hole is taken from its band's edge, though by this method it first traps itself in this crystal, by 0.66 eV, which would lower the zero-phonon line by as much.", "F₂ and O₂ are taken as no richer than at 1000 K and 1 bar, and all else is at 0 K. With the Fermi level less than 2.64 eV above the valence-band top its energy is below zero, so it would form until it had pushed the Fermi level back.", "The remaining notes are on the crystal's structure and ground state.", "The crystal's relaxation began in space group C2/c with 12 atoms in the primitive cell, and ended within 0.03 Å of the higher symmetry of space group I4_1/a."]}, "run_times": {"this_property": ["Our DFT code, r²SCAN single point, 6 runs: from 8 s (12 atoms, 45 k-points) to 91 s (60 atoms, 1 k-point, spin-polarised) on 4 vCPUs, summing to 4.0 min.", "Our DFT code, HSE06 single point with band energies (12 atoms, 32 k-points, bands at 6 k-points): 72 s on 16 vCPUs (AMD EPYC).", "Our DFT code, r²SCAN single point with band energies (12 atoms, 112 k-points, bands at 4 k-points): 10 s on 4 vCPUs (AMD EPYC).", "Our DFT code, r²SCAN DFPT Γ-point phonons, permittivity and Born charges with their ground state (12 atoms, 45 k-points, further k-points of its own for the field's response): 12 s on 16 vCPUs (AMD EPYC).", "pydefect, finite-size charge corrections, 11 runs: 2 to 3 s each on 4 vCPUs (AMD EPYC), summing to 24 s.", "Its runs, timed or not, include those on the perfect crystal, and any on an element, but not those behind its hull of competing phases."]}}